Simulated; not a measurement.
{"formula": "Ti9NbAl2", "space_group": "P4/mmm", "property": "magnetic moments under pressure", "method": {"name": "r²SCAN, from cells of slightly less and more volume with the shape and atoms relaxed, at 0 K", "program": "dft", "known_error": "In our tests of r²SCAN on three strongly magnetic metals, the net moment's fall with pressure was within 12% of the measured one in two of them, but three times too small in YFe₂, and in 29 crystals whose d ln m/d ln V was 1 or more, another meta-GGA found no magnetic order in half, and typically differed by a factor of two in the rest."}, "caution": "The crystal's structure or ground state is in some doubt; see the notes after the results.", "structure": {"cell": {"a": 4.054, "c": 12.332}, "sites": [["Ti", "1a", 0, 0, 0], ["Ti", "2e", 0, 0.5, 0.5], ["Ti", "2g", 0, 0, 0.3379], ["Ti", "4i", 0, 0.5, 0.172], ["Nb", "1c", 0.5, 0.5, 0], ["Al", "2h", 0.5, 0.5, 0.3351]], "relaxed_in": "r²SCAN", "starting_structure": "a calculated one from the Alexandria database"}, "values": {"log_moment_slope_with_log_volume": 14.9, "hydrostatic_bulk_modulus_GPa": 112}, "ground_state": {"method": "r²SCAN", "program": "dft", "energy_above_hull_meV_per_atom": 63, "magnetic_order": "antiferromagnetic"}, "notes_on_the_results": {"notes": ["With 2% less and more volume (steps of 0.02 in ln V), and the shape and atoms relaxed, in the same magnetic order, the pressure changes by +2.36 and −2.14 GPa, which is a bulk modulus of 112 GPa. Each 1% of volume changes a by 0.40% and c by 0.20%.", "The integral of the spin density's size, which is 0.19 μB per atom, changes by −23.40% when squeezed and by +36.16% when stretched, so d ln m/d ln V is 14.89.", "The remaining notes are on the crystal's structure and ground state.", "DFT often gives a metal weak moments that the real one lacks, so this one's may not be real."]}, "run_times": {"this_property": ["r²SCAN relaxation in a fixed cell, 7 runs (12 atoms, 432 k-points, spin-polarised): from 37 s (3 steps) to 3.3 min (4 steps) on 16 vCPUs, summing to 11 min."]}}